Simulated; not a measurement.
{"material": "amorphous Ta₀.₆Al₀.₄O₂.₁ on Si", "family": "amorphous insulators on silicon, germanium and other cubic channels", "design": {"channel": "Si", "host": "Ta", "guest": "Al", "share": 0.4, "nitrogen": 0}, "what": "band alignment of amorphous Ta₀.₆Al₀.₄O₂.₁ and Si(001), as the mean of 10 stacks", "method": "A stack is periodic, with two abrupt interfaces on Si(001), and has no native oxide, interlayer, hydrogen or fixed charge. The insulator has just enough extra anions to take the electrons of the faces' cut bonds. The insulator was melted and quenched between the faces by the learned potential PET-MAD, with every mass set to 25 u, under restraints that keep the channel whole, its back bonds free of anions, the anions apart and the film unpolarised. Then r²SCAN relaxed it for up to about eight steps at one k-point, with the channel's inner planes held, and lined up the two sides by the potentials at their atoms. The insulator's edges are medians over 6 cells of the glass alone, which PET-MAD quenched and r²SCAN relaxed. They are from PBE0 with 1/ε∞ of exact exchange, in one snapshot of PET-MAD's zero-point and 300 K vibrations. The channel's edges are HSE06's at r²SCAN's lattice, with the valence edge raised as spin–orbit coupling raises r²SCAN's. The code is our DFT code, but for the channel's lattice and spin–orbit shift and the glass's ε∞, which are VASP's. The optical permittivity is from r²SCAN in VASP.", "check_against_measurements": {"summary": "This method failed its check, against internal photoemission from one group on 12 channels and photoemission from seven groups on silicon. Between channels, a change in the insulator's conduction edge over the channel's valence edge was 0.68 eV off (root mean square), where 0.5 was allowed and predicting no change gives 0.70. A change of insulator was 0.69 eV off for electrons, against 0.64, and 0.87 for holes, against 0.92. Without silica, both were about twice as far off as predicting no change. Against internal photoemission, the conduction edges of insulators other than silica lay 0.5 eV too low on silicon, on average, and 0.5 eV too high on germanium. Barriers for holes were 0.7 eV too high on average, and Al₂O₃'s and HfO₂'s on silicon 0.9 to 2.3 eV too high. Nine of the alloy channels weren't compared, SiGe among them. The channel's gap, which the barrier for electrons subtracts, is unchecked, as are the density, the permittivity and the bonds.", "properties": {}}, "caveats": ["The potential feels no long-range field, and it sets where the ions near the interface end up, and so the interface's dipole. Melting eight pairs again in r²SCAN moved their mean barriers by up to 0.7 eV, and the standard errors leave that out.", "A stack has a gap if r²SCAN gives it over 0.3 eV at its one k-point. The others are averaged in, and the mean is unsound if they are the majority.", "By our own rule, a cell is partly crystallised if its cations' strongest Bragg peak is over half a perfect crystal's. Glassy ones have 0.15 to 0.4 of it, and some lie between.", "The hybrid's gaps of these glasses can miss those of real films by about 2 eV either way. Silica's is 9.9 eV against a measured 8.9 (Afanas'ev and Stesmans, 2000)."], "against_photoemission": "This very pair wasn't compared. In the check's Ta₂O₅ on Si, the barrier for holes is 0.53 eV above one group's measured value. This design may miss by another amount.", "percent_of_stacks_with_a_gap": 100.0, "channel_gap_ev": 1.117, "values": {"electron_barrier_ev": 0.922, "hole_barrier_ev": 4.327, "insulator_gap_ev": 6.366, "density_g_cm3": 5.587, "optical_permittivity": 3.299}, "standard_errors_of_sampling": {"electron_barrier_ev": 0.102, "hole_barrier_ev": 0.08, "insulator_gap_ev": 0.1, "density_g_cm3": 0.098, "optical_permittivity": 0.056}, "standard_deviation_between_stacks_ev": 0.216, "with_the_glass_edges_from": {"r2scan": {"electron_barrier_ev": 0.053, "hole_barrier_ev": 3.079}, "hse06": {"electron_barrier_ev": 0.404, "hole_barrier_ev": 3.807}, "dielectric_dependent_pbe0_at_rest": {"electron_barrier_ev": 0.921, "hole_barrier_ev": 4.53}}, "partly_crystallised_but_counted_with_the_rest": {"stacks": "0 of 10", "cells_of_the_glass": "0 of 6"}, "definitions": "The barrier for holes is the channel's valence edge less the insulator's, and that for electrons is the insulator's conduction edge less the channel's. By our own rule, the glass's valence edge passes over one filled level for every 20 anions, which in oxides usually puts it 0.2 to 0.7 eV under the highest, and with nitrogen can put it further. Its conduction edge passes over up to as many empty levels that are spread over fewer than ten atoms.", "run_times": ["r²SCAN and HSE06 on the channel's crystal in our DFT code (8 atoms): 26 s on 16 vCPUs (Intel Xeon).", "melt, quench and vibrations of the glass with PET-MAD, 6 runs (105 atoms): 1,544 to 1,998 s each on 4 vCPUs (AMD EPYC, Intel Xeon).", "r²SCAN relaxation of the glass in our DFT code, 6 runs (105 atoms): 143 to 488 s each on 16 vCPUs (AMD EPYC).", "levels of the glass in our DFT code, once with HSE06 and twice with dielectric-dependent PBE0, 6 runs (105 atoms): 181 to 343 s each on 16 vCPUs (AMD EPYC).", "melt and quench of the insulator on the channel with PET-MAD, 10 runs (222 atoms): 1,376 to 5,538 s each on 16 vCPUs (AMD EPYC).", "r²SCAN relaxation of the stack in our DFT code, 10 runs (222 atoms): 93 to 482 s each on 16 vCPUs (AMD EPYC, Intel Xeon)."]}